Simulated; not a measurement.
{"formula": "CdMnBr4", "space_group": "R-3m", "property": "relaxed structure and formation energy", "method": {"name": "r²SCAN+U+rVV10 (U = 1.7 eV on Mn)", "program": "dft", "known_error": "On oxides and halides with a U in our tests, it missed measured formation enthalpies by 0.03 eV per atom and volumes by 2% on average. Its competing phases and elements may have used any of our builds. Put on one zero, their energies agreed within 0.13 meV per atom in nine of ten, but about one magnetic run in fifty ended in another state."}, "notes": ["A learned potential took the relaxation's first steps, and DFT finished it. No distortion of lower symmetry was looked for, except any that an order of spins or orbitals brings, so the crystal may be unstable against one.", "The hull is built from a list of measured and predicted phases of these elements, in the same method. Most of those were relaxed by a learned potential and then loosely by DFT, which in a few left the potential's cell as it was.", "The energies of the metals with a U, and of O₂, F₂ and Cl₂, each have a shift that is fitted to measured formation enthalpies.", "A label such as Br1 counts that element's sites, in the structure's order.", "Through its 6 Br, Cd shares edges with 6 Cd. Through its 6 Br, Mn shares edges with 6 Mn.", "The formation energy is relative to hcp Cd, Mn's fitted energy and solid Br₂.", "In our tests on five chlorides and bromides, the gap in r²SCAN with a U was up to 1.5 eV too narrow.", "r²SCAN+U+rVV10 can choose the wrong magnetic order, or give one to a crystal that really has none."], "caution": "Some of these results are doubtful; see the notes after them.", "structure": {"cell": {"a": 3.92, "c": 37.673}, "sites": [["Cd", "3a", 0, 0, 0], ["Mn", "3b", 0, 0, 0.5], ["Br", "6c", 0, 0, 0.2063], ["Br", "6c", 0, 0, 0.3757]], "relaxed_in": "r²SCAN+U+rVV10 (U = 1.7 eV on Mn)", "before_relaxation": {"source": "a calculated one, made by putting other elements into a structure from the Materials Project or the Crystallography Open Database and relaxing it with the learned potential PET-OMat", "space_group": "R-3m", "cell": {"a": 3.978, "c": 42.576}, "sites": [["Cd", "3a", 0, 0, 0], ["Mn", "3b", 0, 0, 0.5], ["Br", "6c", 0, 0, 0.2012], ["Br", "6c", 0, 0, 0.3713]]}}, "values": {"formation_energy_eV_per_atom": -1.151, "energy_above_hull_meV_per_atom": 3, "band_gap_eV": 3.27, "gap_is_direct": true, "least_direct_gap_eV": 3.27, "density_g_per_cm3": 4.84, "volume_Å3_per_atom": 27.86, "magnetic_order": "ferromagnetic", "kind_of_order_is_decided_in_this_method": false, "net_moment_μB_per_formula_unit": 5.0, "dimensions_of_bonding": 2, "is_polar": false, "nearest_neighbours_Å": {"Mn–Br": 2.71, "Cd–Br": 2.77}, "neighbours": {"Cd": "6 Br at 2.77 Å [CdBr₆ octahedron]", "Mn": "6 Br at 2.71 Å [MnBr₆ octahedron]", "Br1": "3 Mn at 2.71 Å", "Br2": "3 Cd at 2.77 Å"}, "shortest_distances_of_other_pairs_Å": {"Cd–Cd": 3.92, "Mn–Mn": 3.92}, "lowest_mixture_of_other_formulas": [{"formula": "CdBr2", "space_group": "P6_3mc", "share_of_atoms": 0.5, "formation_energy_eV_per_atom": -1.048, "structure_is_from": "the Materials Project"}, {"formula": "MnBr2", "space_group": "P-3m1", "share_of_atoms": 0.5, "formation_energy_eV_per_atom": -1.259, "structure_is_from": "the Materials Project"}], "energy_above_that_mixture_meV_per_atom": 3}, "notes_on_the_results": {"notes": ["The strongest bonds, judged by their lengths, form layers, and the shortest contact between those is Br–Br at 3.91 Å.", "Another structure of this formula, one from Alexandria in space group C2/m, lies 1 meV per atom above the crystal, which counts as a tie, and has nearly the same volume.", "The magnetic order is undecided, since the lowest states are too close to rank with confidence.", "The gap depends on the order: in r²SCAN+U+rVV10 and on the same k-points, another state, with opposed spins and no net moment, has a gap that is 0.07 eV wider.", "Occupations of the d shells' natural orbitals, out of 1 for each spin, with U = 1.7 eV on Mn: Mn, majority 1.00 × 5 and minority 0.10 × 2, 0.02 × 3.", "The band gap is direct, at Γ. Both edges of the gap belong to the majority spin."]}, "run_times": {"relaxation_and_ground_state": ["r²SCAN+U+rVV10 single point, 10 runs (spin-polarised): from 7 s (6 atoms, 64 k-points) to 23 s (6 atoms, 200 k-points, light settings) on 4 vCPUs (Intel Xeon), summing to 2.2 min.", "r²SCAN+U+rVV10 single point, 6 runs (spin-polarised, light settings): from 5 s (24 atoms, 49 k-points) to 31 s (24 atoms, 64 k-points) on 16 vCPUs, summing to 73 s.", "r²SCAN+U+rVV10 relaxation, 2 runs (6 atoms, 64 k-points, spin-polarised): 12 s (2 steps) and 18 s (7 steps) on 4 vCPUs (Intel Xeon).", "r²SCAN+U+rVV10 relaxation, 3 runs (spin-polarised, 2 steps): from 8 s (6 atoms, 338 k-points) to 14 s (12 atoms, 169 k-points) on 16 vCPUs (Intel Xeon), summing to 31 s.", "r²SCAN+U+rVV10 single point with band energies (6 atoms, 338 k-points, bands at 48 k-points, spin-polarised): 16 s on 16 vCPUs (Intel Xeon).", "r²SCAN+U+rVV10 single point with band energies (6 atoms, 338 k-points, bands at 3 k-points, spin-polarised): 22 s on 4 vCPUs (Intel Xeon).", "Together these used 44 vCPU-minutes."]}}